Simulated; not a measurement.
{"material": "Bi(0001) on MgO(001) (rock salt structure)", "family": "metal films on oxides and halides", "design": {"metal": "Bi(0001)", "substrate": "MgO(001)"}, "interface": "Bi(0001) on MgO(001) (rock salt structure)", "metal_structure": "α-arsenic", "model": "A clean film on a clean face, at 0 K. It is strained to a common cell with at least six of its atoms to a layer, and never to a smaller one or a multiple of that, even where the two lattices match, so it usually meets the face at many different sites. The work of adhesion is the work to part them, or twice the metal's surface energy if that is less. The contact angle follows from it by the Young–Dupré equation.", "method": "r²SCAN+rVV10 with PAW, in the DFT code. The learned potential PET-MAD searched for the face's reconstruction and the film's placing, and DFT relaxed the lowest that it found, with the ceramic's lower half held and the film's outer layers rigid. There is no dipole correction. Each material's crystal, the ceramic's surface energy and the metal's were calculated once beforehand, and aren't among this design's timed runs. The crystals are from the DFT code, and a surface energy whose method isn't given above is from the DFT code.", "check_against_measurements": {"summary": "The work of adhesion was compared with published wetting, mostly read at second hand (Harding 1970, Ogino 1973, Li 1992, Gladkikh 2015, and others). Nearly all is of liquid drops, whose works were divided by 0.78, the median ratio of the liquids' measured tensions to the calculated surface energies. On 46 pairs, changes were 0.73 J/m² off, against 0.84 for predicting none, but changes of substrate alone were no better than predicting none, and Fe, Co and Ni on silica came out about 1 J/m² too low. So the least change is supported only for a change of metal. A single contact angle, fitted to all pairs, does better, at 0.60. Pairs that reacted in the laboratory were left out, though some are allowed here, such as Ti on MgO. The angle was not scored, and the height and the barrier are unchecked. Three pairs that were found later, on Y₂O₃ and BaTiO₃, were missed by 0.4 to 0.6 J/m², and leave those figures nearly as they are. Only 16 of the listed crystals were compared, so the rest are unchecked, as are films of Sb, Bi and compounds.", "properties": {"work of adhesion": {"bar": "missed, with an error in a change of 0.73 J/m² where at most 0.45 was allowed, and 73% of signs right where 80% were needed", "least_change_taken_as_resolved": "0.8 J/m²"}}, "failed": {"a work of adhesion's change between two substrates": "an error in a change of 0.68 J/m², against a bar of 0.45 and 0.60 for predicting no change"}}, "warnings": ["There is no spin–orbit coupling, which weakens the bonds of metallic bismuth, and lowers the conduction edge of a compound of lead or bismuth."], "work_of_adhesion_J_per_m2": 0.33, "work_to_part_J_per_m2": 0.33, "work_to_part_before_sides_relax_J_per_m2": 0.33, "work_to_part_by_PET_MAD_J_per_m2": 0.16, "given_back_as_sides_relax_J_per_m2": {"film": 0.0, "ceramic": 0.0}, "contact_angle_degrees": 86, "metal_surface_energy_J_per_m2": 0.31, "ceramic_surface_energy_mean_of_both_faces_J_per_m2": 1.26, "first_layer_above_highest_ceramic_atom_angstrom": 3.25, "first_layer_to_nearest_ceramic_atom": {"Bi–O": {"least_angstrom": 3.33, "mean_angstrom": 3.47, "film_atoms": 6, "film_atoms_near_the_least": 6, "near_means_within_angstrom": 0.35}, "Bi–Mg": {"least_angstrom": 3.32, "mean_angstrom": 3.51, "film_atoms": 6, "film_atoms_near_the_least": 5, "near_means_within_angstrom": 0.35}}, "in_the_top_angstrom_of_a_cell_of_the_bare_face": "1 O and 1 Mg", "area_angstrom2": 105.6, "film_principal_strains": [0.032, -0.0363], "angle_as_laid_between_film_shortest_in_plane_bond_and_face_shortest_repeat_degrees": 0.0, "k_mesh": [3, 2, 1], "electron_barrier_with_HSE06_edges_eV": 4.09, "ceramic_HSE06_gap_on_its_mesh_eV": 6.61, "barrier_range_over_the_middle_atoms_eV": 0.07, "barrier_definition": "The bulk's HSE06 conduction edge, lined up on the electrostatic potential at the slab's middle atoms, less the slab's r²SCAN+rVV10 Fermi level. The range is the span of those atoms' line-ups. That span is between single sites of a thin, relaxed slab, and isn't the mean's error. In 173 test designs the innermost atoms alone moved the mean by at most about 0.25 eV.", "crystals": ["Bi is indexed in R-3m, with a = 4.521 Å, c = 12.034 Å, as DFT relaxed it. It started from the Crystallography Open Database's entry 9009658, which PET-MAD relaxed first."], "structure_relaxed_by_PET_MAD": {"cell_angstrom": [[-8.899, 0.0, 0.0], [-2.966, -11.866, 0.0], [0.0, 0.0, 30.786]], "elements": ["O", "O", "O", "O", "O", "O", "O", "O", "O", "O", "O", "O", "Mg", "Mg", "Mg", "Mg", "Mg", "Mg", "Mg", "Mg", "Mg", "Mg", "Mg", "Mg", "O", "O", "O", "O", "O", "O", "O", "O", "O", "O", "O", "O", "Mg", "Mg", "Mg", "Mg", "Mg", "Mg", "Mg", "Mg", "Mg", "Mg", "Mg", "Mg", "O", "O", "O", "O", "O", "O", "O", "O", "O", "O", "O", "O", "Mg", "Mg", "Mg", "Mg", "Mg", "Mg", "Mg", "Mg", "Mg", "Mg", "Mg", "Mg", "O", "O", "O", "O", "O", "O", "O", "O", "O", "O", "O", "O", "Mg", "Mg", "Mg", "Mg", "Mg", "Mg", "Mg", "Mg", "Mg", "Mg", "Mg", "Mg", "Bi", "Bi", "Bi", "Bi", "Bi", "Bi", "Bi", "Bi", "Bi", "Bi", "Bi", "Bi", "Bi", "Bi", "Bi", "Bi", "Bi", "Bi", "Bi", "Bi", "Bi", "Bi", "Bi", "Bi", "Bi", "Bi", "Bi", "Bi", "Bi", "Bi", "Bi", "Bi", "Bi", "Bi", "Bi", "Bi"], "positions_angstrom": [[-7.416, -7.416, 5.5], [-7.416, -4.45, 5.5], [-7.416, -1.483, 5.5], [-4.45, -7.416, 5.5], [-4.45, -4.45, 5.5], [-4.45, -1.483, 5.5], [-7.416, -10.383, 5.5], [-10.383, -7.416, 5.5], [-1.483, -4.45, 5.5], [-1.483, -1.483, 5.5], [-4.45, -10.383, 5.5], [-10.383, -10.383, 5.5], [-8.899, -8.9, 5.54], [-8.899, -5.933, 5.54], [-8.899, -2.967, 5.54], [-5.933, -8.9, 5.54], [-5.933, -5.933, 5.54], [-5.933, -2.967, 5.54], [-5.933, -0.0, 5.54], [-2.966, -8.9, 5.54], [-2.966, -5.933, 5.54], [-2.966, -2.967, 5.54], [-2.966, -0.0, 5.54], [0.0, -0.0, 5.54], [-8.899, -8.899, 7.622], [-8.899, -5.933, 7.622], [-8.899, -2.966, 7.622], [-5.933, -8.899, 7.622], [-5.933, -5.933, 7.622], [-5.933, -2.966, 7.622], [-5.933, 0.0, 7.622], [-2.966, -8.899, 7.622], [-2.966, -5.933, 7.622], [-2.966, -2.966, 7.622], [-2.966, 0.0, 7.622], [0.0, 0.0, 7.622], [-7.416, -7.416, 7.622], [-7.416, -4.45, 7.622], [-7.416, -1.483, 7.622], [-4.45, -7.416, 7.622], [-4.45, -4.45, 7.622], [-4.45, -1.483, 7.622], [-7.416, -10.383, 7.622], [-10.383, -7.416, 7.622], [-1.483, -4.45, 7.622], [-1.483, -1.483, 7.622], [-4.45, -10.383, 7.622], [-10.383, -10.383, 7.622], [-7.414, -7.418, 9.712], [-7.415, -4.448, 9.712], [-7.414, -1.483, 9.726], [-4.449, -7.416, 9.717], [-4.448, -4.45, 9.715], [-4.447, -1.482, 9.72], [-7.415, -10.382, 9.727], [-10.381, -7.416, 9.716], [-1.481, -4.449, 9.716], [-1.482, -1.482, 9.723], [-4.447, -10.383, 9.723], [-10.382, -10.384, 9.72], [-8.897, -8.903, 9.732], [-8.899, -5.933, 9.724], [-8.898, -2.962, 9.732], [-5.932, -8.903, 9.733], [-5.931, -5.933, 9.724], [-5.932, -2.963, 9.73], [-5.932, 0.0, 9.738], [-2.966, -8.9, 9.73], [-2.965, -5.932, 9.729], [-2.964, -2.966, 9.73], [-2.966, 0.003, 9.737], [0.003, -0.002, 9.737], [-8.902, -8.892, 11.833], [-8.89, -5.932, 11.818], [-8.898, -2.971, 11.834], [-5.927, -8.894, 11.835], [-5.936, -5.933, 11.818], [-5.924, -2.973, 11.829], [-5.929, 0.0, 11.843], [-2.962, -8.892, 11.828], [-2.963, -5.932, 11.83], [-2.964, -2.974, 11.828], [-2.962, 0.003, 11.84], [0.003, -0.002, 11.841], [-7.414, -7.416, 11.812], [-7.412, -4.45, 11.806], [-7.41, -1.487, 11.868], [-4.448, -7.414, 11.824], [-4.447, -4.452, 11.824], [-4.444, -1.486, 11.826], [-7.414, -10.38, 11.869], [-10.379, -7.414, 11.823], [-1.477, -4.453, 11.825], [-1.48, -1.486, 11.842], [-4.446, -10.381, 11.842], [-10.382, -10.382, 11.829], [-9.699, -5.912, 15.41], [-12.152, -9.852, 15.415], [-14.593, -13.775, 15.399], [-14.077, -5.904, 15.402], [-16.562, -9.893, 15.368], [-10.184, -13.801, 15.371], [-12.421, -15.152, 16.99], [-11.928, -7.25, 17.04], [-14.397, -11.195, 17.028], [-16.871, -15.133, 16.964], [-16.369, -7.255, 16.95], [-9.943, -11.205, 16.973], [-7.077, -4.718, 19.662], [-9.549, -8.674, 19.662], [-12.021, -12.629, 19.662], [-11.527, -4.718, 19.662], [-13.999, -8.674, 19.662], [-16.471, -12.629, 19.662], [-9.384, -6.037, 21.274], [-11.856, -9.992, 21.274], [-14.328, -13.947, 21.274], [-13.834, -6.037, 21.274], [-16.306, -9.992, 21.274], [-9.879, -13.947, 21.274], [-12.186, -15.266, 23.673], [-11.691, -7.355, 23.673], [-14.164, -11.311, 23.673], [-16.636, -15.266, 23.673], [-16.141, -7.355, 23.673], [-9.714, -11.311, 23.673], [-7.077, -4.718, 25.286], [-9.549, -8.674, 25.286], [-12.021, -12.629, 25.286], [-11.527, -4.718, 25.286], [-13.999, -8.674, 25.286], [-16.471, -12.629, 25.286]]}, "structure_relaxed_by_DFT": {"cell_angstrom": [[-8.899, 0.0, 0.0], [-2.966, -11.866, 0.0], [0.0, 0.0, 30.786]], "elements": ["O", "O", "O", "O", "O", "O", "O", "O", "O", "O", "O", "O", "Mg", "Mg", "Mg", "Mg", "Mg", "Mg", "Mg", "Mg", "Mg", "Mg", "Mg", "Mg", "O", "O", "O", "O", "O", "O", "O", "O", "O", "O", "O", "O", "Mg", "Mg", "Mg", "Mg", "Mg", "Mg", "Mg", "Mg", "Mg", "Mg", "Mg", "Mg", "O", "O", "O", "O", "O", "O", "O", "O", "O", "O", "O", "O", "Mg", "Mg", "Mg", "Mg", "Mg", "Mg", "Mg", "Mg", "Mg", "Mg", "Mg", "Mg", "O", "O", "O", "O", "O", "O", "O", "O", "O", "O", "O", "O", "Mg", "Mg", "Mg", "Mg", "Mg", "Mg", "Mg", "Mg", "Mg", "Mg", "Mg", "Mg", "Bi", "Bi", "Bi", "Bi", "Bi", "Bi", "Bi", "Bi", "Bi", "Bi", "Bi", "Bi", "Bi", "Bi", "Bi", "Bi", "Bi", "Bi", "Bi", "Bi", "Bi", "Bi", "Bi", "Bi", "Bi", "Bi", "Bi", "Bi", "Bi", "Bi", "Bi", "Bi", "Bi", "Bi", "Bi", "Bi"], "positions_angstrom": [[-7.416, -7.416, 5.5], [-7.416, -4.45, 5.5], [-7.416, -1.483, 5.5], [-4.45, -7.416, 5.5], [-4.45, -4.45, 5.5], [-4.45, -1.483, 5.5], [-7.416, -10.383, 5.5], [-10.383, -7.416, 5.5], [-1.483, -4.45, 5.5], [-1.483, -1.483, 5.5], [-4.45, -10.383, 5.5], [-10.383, -10.383, 5.5], [-8.899, -8.9, 5.54], [-8.899, -5.933, 5.54], [-8.899, -2.967, 5.54], [-5.933, -8.9, 5.54], [-5.933, -5.933, 5.54], [-5.933, -2.967, 5.54], [-5.933, -0.0, 5.54], [-2.966, -8.9, 5.54], [-2.966, -5.933, 5.54], [-2.966, -2.967, 5.54], [-2.966, -0.0, 5.54], [0.0, -0.0, 5.54], [-8.899, -8.899, 7.622], [-8.899, -5.933, 7.622], [-8.899, -2.966, 7.622], [-5.933, -8.899, 7.622], [-5.933, -5.933, 7.622], [-5.933, -2.966, 7.622], [-5.933, 0.0, 7.622], [-2.966, -8.899, 7.622], [-2.966, -5.933, 7.622], [-2.966, -2.966, 7.622], [-2.966, 0.0, 7.622], [0.0, 0.0, 7.622], [-7.416, -7.416, 7.622], [-7.416, -4.45, 7.622], [-7.416, -1.483, 7.622], [-4.45, -7.416, 7.622], [-4.45, -4.45, 7.622], [-4.45, -1.483, 7.622], [-7.416, -10.383, 7.622], [-10.383, -7.416, 7.622], [-1.483, -4.45, 7.622], [-1.483, -1.483, 7.622], [-4.45, -10.383, 7.622], [-10.383, -10.383, 7.622], [-7.416, -7.417, 9.718], [-7.416, -4.449, 9.716], [-7.416, -1.483, 9.721], [-4.449, -7.416, 9.719], [-4.449, -4.451, 9.717], [-4.45, -1.483, 9.719], [-7.416, -10.382, 9.722], [-10.382, -7.415, 9.718], [-1.483, -4.45, 9.718], [-1.483, -1.484, 9.72], [-4.45, -10.382, 9.721], [-10.382, -10.383, 9.721], [-8.899, -8.901, 9.724], [-8.899, -5.933, 9.719], [-8.9, -2.965, 9.722], [-5.933, -8.9, 9.724], [-5.933, -5.933, 9.719], [-5.932, -2.965, 9.721], [-5.933, 0.0, 9.724], [-2.966, -8.901, 9.722], [-2.966, -5.933, 9.721], [-2.966, -2.966, 9.72], [-2.966, 0.0, 9.724], [0.0, 0.0, 9.724], [-8.904, -8.894, 11.841], [-8.893, -5.932, 11.832], [-8.901, -2.971, 11.838], [-5.929, -8.894, 11.843], [-5.939, -5.932, 11.832], [-5.928, -2.972, 11.835], [-5.932, -0.001, 11.839], [-2.964, -8.895, 11.835], [-2.965, -5.932, 11.84], [-2.969, -2.972, 11.834], [-2.966, -0.002, 11.837], [-0.0, 0.0, 11.841], [-7.415, -7.421, 11.804], [-7.416, -4.444, 11.797], [-7.417, -1.482, 11.813], [-4.447, -7.417, 11.805], [-4.448, -4.447, 11.802], [-4.452, -1.48, 11.805], [-7.414, -10.385, 11.816], [-10.385, -7.418, 11.802], [-1.484, -4.447, 11.802], [-1.479, -1.482, 11.809], [-4.453, -10.386, 11.81], [-10.38, -10.387, 11.811], [-9.63, -5.946, 15.081], [-12.076, -9.891, 15.105], [-14.512, -13.819, 15.094], [-14.011, -5.959, 15.071], [-16.504, -9.941, 15.098], [-10.104, -13.848, 15.101], [-12.349, -15.202, 16.717], [-11.855, -7.294, 16.741], [-14.316, -11.237, 16.749], [-16.785, -15.192, 16.674], [-16.306, -7.29, 16.651], [-9.881, -11.243, 16.714], [-7.112, -4.692, 19.187], [-9.584, -8.647, 19.187], [-12.056, -12.603, 19.187], [-11.561, -4.692, 19.187], [-14.034, -8.647, 19.187], [-16.506, -12.603, 19.187], [-9.419, -6.01, 20.8], [-11.891, -9.966, 20.8], [-14.363, -13.921, 20.8], [-13.869, -6.01, 20.8], [-16.341, -9.966, 20.8], [-9.913, -13.921, 20.8], [-12.221, -15.24, 23.198], [-11.726, -7.329, 23.198], [-14.198, -11.284, 23.198], [-16.67, -15.24, 23.198], [-16.176, -7.329, 23.198], [-9.749, -11.284, 23.198], [-7.112, -4.692, 24.811], [-9.584, -8.647, 24.811], [-12.056, -12.603, 24.811], [-11.561, -4.692, 24.811], [-14.034, -8.647, 24.811], [-16.506, -12.603, 24.811]]}, "run_times": ["search of a film's placings with PET-MAD (132 atoms): 81 s on 16 vCPUs (AMD EPYC).", "r²SCAN+rVV10 relaxation of a slab, 5 runs (36 to 132 atoms): 27 to 260 s each on 16 vCPUs (AMD EPYC).", "r²SCAN+rVV10 relaxation of a joined cell (132 atoms): 430 s on 16 vCPUs (Intel Xeon).", "r²SCAN+rVV10 relaxation of a bare slab, 2 runs (96 atoms): 56 to 76 s each on 16 vCPUs (AMD EPYC).", "r²SCAN+rVV10 relaxation of a bare film in the DFT code, 2 runs (36 atoms): 42 to 66 s each on 16 vCPUs (AMD EPYC).", "r²SCAN+rVV10 single point of a crystal (2 atoms): 12 s on 16 vCPUs (Intel Xeon).", "HSE06 single point of a crystal (2 atoms): 19 s on 16 vCPUs (Intel Xeon).", "r²SCAN+rVV10 single point of a joined cell (132 atoms): 100 s on 16 vCPUs (Intel Xeon)."]}